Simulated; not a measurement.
{"material": "amorphous B₀.₈Zn₀.₂O₁.₄ on GaN", "family": "amorphous insulators on GaN and silicon carbide", "design": {"channel": "GaN", "host": "B", "guest": "Zn", "share": 0.2, "nitrogen": 0}, "what": "one periodic stack of amorphous B₀.₈Zn₀.₂O₁.₄ and GaN(0001), with two interfaces", "formula": "Ga120Zn12B48H18N120O93", "method": "Quenched from the melt with the learned potential PET-MAD, and partly relaxed in r²SCAN with the channel's inner planes held. The barriers use this stack's line-up, HSE06 edges for the channel, and dielectric-dependent PBE0 edges for the vibrating glass. The channel is two mirrored halves, whose backs are capped with hydrogen and face each other across a gap.", "check_against_measurements": {"summary": "Barriers for holes were compared with 18 photoemission values from three groups, mostly of simple oxides on GaN. A change of insulator within one group's values was 0.63 eV off, against 1.03 eV for predicting no change, but among the metal oxides alone it was hardly better than predicting no change. Barriers for electrons failed the same check (1.6 eV off, no better than no change), and oxynitrides, the interface's own dipole and the other properties are unchecked.", "properties": {"barrier for holes": {"bar": "missed, with an error in a change of 0.63 eV, where 0.5 was allowed and predicting no change gives 1.03", "least_change_taken_as_resolved": "0.65 eV"}}, "failed": {"barrier for electrons": "an error in a change of 1.63 eV, against a bar of 0.50 and 1.60 for predicting no change"}}, "known_limit": "Against 12 measured cases on GaN and SiC, ten of this method's conduction edges were within about 0.8 eV, as often high as low. MgO's was about 3 eV too low, and that of an oxide of Al and Ti 1.5 eV too high. So a change in the barrier for electrons between insulators was no better than predicting none.", "caveats": ["By our own rule, a cell is partly crystallised if its cations' strongest Bragg peak is over half a perfect crystal's. Glassy ones have 0.15 to 0.4 of it, and some lie between.", "The hybrid's gaps of these glasses can miss those of real films by about 2 eV either way. Silica's is 9.9 eV against a measured 8.9 (Afanas'ev and Stesmans, 2000), and MgO's barriers on GaN are 2.3 eV for holes and 0.1 for electrons, against a measured 1.2 and 2.8 (Supardan and colleagues, 2019)."], "quench_ps": 14.4, "partly_crystallised": false, "strongest_bragg_peak_of_the_cations": 0.175, "barriers_ev": {"electrons": 3.072, "holes": 2.228}, "r2scan_gap_at_one_k_point_ev": 1.958, "largest_force_left_ev_angstrom": 0.149, "structure_from_learned_potential": {"lattice_angstrom": [[9.567, 5.524, 0.0], [-9.567, 5.524, 0.0], [0.0, 0.0, 49.514]], "sites_fractional": [["Ga", 0.9992, 0.497, 0.5626], ["Ga", 0.1642, 0.8303, 0.5678], ["Ga", 0.9911, 0.0018, 0.5685], ["Ga", 0.1635, 0.3342, 0.565], ["Ga", 0.3336, 0.6668, 0.5647], ["Ga", 0.3312, 0.171, 0.5681], ["Ga", 0.5031, 0.5042, 0.5693], ["Ga", 0.6615, 0.8331, 0.5637], ["Ga", 0.5029, 0.0005, 0.5667], ["Ga", 0.663, 0.3318, 0.567], ["Ga", 0.8332, 0.6695, 0.566], ["Ga", 0.8316, 0.1658, 0.5649], ["N", 0.1654, 0.6669, 0.5517], ["N", 0.3321, 0.0014, 0.5563], ["N", 0.1616, 0.1648, 0.5544], ["N", 0.3352, 0.4996, 0.5541], ["N", 0.4945, 0.8325, 0.5517], ["N", 0.4978, 0.3356, 0.5546], ["N", 0.6653, 0.666, 0.5535], ["N", 0.8287, 0.9982, 0.5522], ["N", 0.6658, 0.1682, 0.5531], ["N", 0.8318, 0.5001, 0.5543], ["N", 0.002, 0.8391, 0.555], ["N", 0.9979, 0.3316, 0.5517], ["Ga", 0.1672, 0.6675, 0.5133], ["Ga", 0.3332, 0.0002, 0.5153], ["Ga", 0.1657, 0.1656, 0.5147], ["Ga", 0.3345, 0.5001, 0.5144], ["Ga", 0.4991, 0.8335, 0.5133], ["Ga", 0.4994, 0.334, 0.515], ["Ga", 0.6657, 0.6657, 0.5142], ["Ga", 0.8335, 0.9998, 0.5136], ["Ga", 0.6665, 0.1668, 0.5141], ["Ga", 0.8324, 0.4998, 0.5142], ["Ga", 0.0009, 0.8349, 0.515], ["Ga", 0.9998, 0.3326, 0.513], ["N", 0.0, 0.5, 0.5013], ["N", 0.1667, 0.8333, 0.5013], ["N", 0.0, 0.0, 0.5013], ["N", 0.1667, 0.3333, 0.5013], ["N", 0.3333, 0.6667, 0.5013], ["N", 0.3333, 0.1667, 0.5013], ["N", 0.5, 0.5, 0.5013], ["N", 0.6667, 0.8333, 0.5013], ["N", 0.5, 0.0, 0.5013], ["N", 0.6667, 0.3333, 0.5013], ["N", 0.8333, 0.6667, 0.5013], ["N", 0.8333, 0.1667, 0.5013], ["Ga", 0.0, 0.5, 0.4618], ["Ga", 0.1667, 0.8333, 0.4618], ["Ga", 0.0, 0.0, 0.4618], ["Ga", 0.1667, 0.3333, 0.4618], ["Ga", 0.3333, 0.6667, 0.4618], ["Ga", 0.3333, 0.1667, 0.4618], ["Ga", 0.5, 0.5, 0.4618], ["Ga", 0.6667, 0.8333, 0.4618], ["Ga", 0.5, 0.0, 0.4618], ["Ga", 0.6667, 0.3333, 0.4618], ["Ga", 0.8333, 0.6667, 0.4618], ["Ga", 0.8333, 0.1667, 0.4618], ["N", 0.1667, 0.6667, 0.4488], ["N", 0.3333, 1.0, 0.4488], ["N", 0.1667, 0.1667, 0.4488], ["N", 0.3333, 0.5, 0.4488], ["N", 0.5, 0.8333, 0.4488], ["N", 0.5, 0.3333, 0.4488], ["N", 0.6667, 0.6667, 0.4488], ["N", 0.8333, 1.0, 0.4488], ["N", 0.6667, 0.1667, 0.4488], ["N", 0.8333, 0.5, 0.4488], ["N", 0.0, 0.8333, 0.4488], ["N", 1.0, 0.3333, 0.4488], ["Ga", 0.1667, 0.6667, 0.4093], ["Ga", 0.3333, 1.0, 0.4093], ["Ga", 0.1667, 0.1667, 0.4093], ["Ga", 0.3333, 0.5, 0.4093], ["Ga", 0.5, 0.8333, 0.4093], ["Ga", 0.5, 0.3333, 0.4093], ["Ga", 0.6667, 0.6667, 0.4093], ["Ga", 0.8333, 1.0, 0.4093], ["Ga", 0.6667, 0.1667, 0.4093], ["Ga", 0.8333, 0.5, 0.4093], ["Ga", 0.0, 0.8333, 0.4093], ["Ga", 1.0, 0.3333, 0.4093], ["N", 0.0, 0.5, 0.3964], ["N", 0.1667, 0.8333, 0.3964], ["N", 0.0, 0.0, 0.3964], ["N", 0.1667, 0.3333, 0.3964], ["N", 0.3333, 0.6667, 0.3964], ["N", 0.3333, 0.1667, 0.3964], ["N", 0.5, 0.5, 0.3964], ["N", 0.6667, 0.8333, 0.3964], ["N", 0.5, 0.0, 0.3964], ["N", 0.6667, 0.3333, 0.3964], ["N", 0.8333, 0.6667, 0.3964], ["N", 0.8333, 0.1667, 0.3964], ["Ga", 0.0, 0.5, 0.3568], ["Ga", 0.1667, 0.8333, 0.3568], ["Ga", 0.0, 0.0, 0.3568], ["Ga", 0.1667, 0.3333, 0.3568], ["Ga", 0.3333, 0.6667, 0.3568], ["Ga", 0.3333, 0.1667, 0.3568], ["Ga", 0.5, 0.5, 0.3568], ["Ga", 0.6667, 0.8333, 0.3568], ["Ga", 0.5, 0.0, 0.3568], ["Ga", 0.6667, 0.3333, 0.3568], ["Ga", 0.8333, 0.6667, 0.3568], ["Ga", 0.8333, 0.1667, 0.3568], ["N", 0.1667, 0.6667, 0.3439], ["N", 0.3333, 1.0, 0.3439], ["N", 0.1667, 0.1667, 0.3439], ["N", 0.3333, 0.5, 0.3439], ["N", 0.5, 0.8333, 0.3439], ["N", 0.5, 0.3333, 0.3439], ["N", 0.6667, 0.6667, 0.3439], ["N", 0.8333, 1.0, 0.3439], ["N", 0.6667, 0.1667, 0.3439], ["N", 0.8333, 0.5, 0.3439], ["N", 0.0, 0.8333, 0.3439], ["N", 1.0, 0.3333, 0.3439], ["H", 0.3333, 1.0, 0.3233], ["H", 0.1667, 0.1667, 0.3233], ["H", 0.3333, 0.5, 0.3233], ["H", 0.5, 0.8333, 0.3233], ["H", 0.6667, 0.6667, 0.3233], ["H", 0.6667, 0.1667, 0.3233], ["H", 0.8333, 0.5, 0.3233], ["H", 0.0, 0.8333, 0.3233], ["H", 1.0, 0.3333, 0.3233], ["Ga", 0.0013, 0.4968, 0.9996], ["Ga", 0.1559, 0.8241, 0.9984], ["Ga", 0.9933, 0.9956, 0.0055], ["Ga", 0.1654, 0.3263, 0.0001], ["Ga", 0.3331, 0.6645, 0.9989], ["Ga", 0.3321, 0.1719, 0.999], ["Ga", 0.5144, 0.5005, 0.0004], ["Ga", 0.6674, 0.8344, 0.9999], ["Ga", 0.502, 0.001, 0.9998], ["Ga", 0.6659, 0.3385, 0.0001], ["Ga", 0.8116, 0.6524, 0.9986], ["Ga", 0.8338, 0.1718, 0.0029], ["N", 0.1662, 0.6638, 0.0125], ["N", 0.328, 0.9973, 0.0096], ["N", 0.1634, 0.1589, 0.0143], ["N", 0.3377, 0.4962, 0.0107], ["N", 0.4999, 0.8333, 0.0121], ["N", 0.4979, 0.328, 0.0143], ["N", 0.6641, 0.6728, 0.0153], ["N", 0.8314, 0.0045, 0.0137], ["N", 0.666, 0.1696, 0.0143], ["N", 0.837, 0.5004, 0.0123], ["N", 0.9878, 0.825, 0.0121], ["N", 0.0039, 0.3332, 0.0138], ["Ga", 0.1668, 0.666, 0.052], ["Ga", 0.3326, 0.9999, 0.0512], ["Ga", 0.1677, 0.1668, 0.0533], ["Ga", 0.3349, 0.5001, 0.0514], ["Ga", 0.5002, 0.8331, 0.0519], ["Ga", 0.5, 0.3327, 0.0529], ["Ga", 0.6667, 0.6674, 0.0533], ["Ga", 0.8319, 0.0002, 0.0534], ["Ga", 0.6661, 0.1674, 0.053], ["Ga", 0.8339, 0.5001, 0.052], ["Ga", 0.9981, 0.8305, 0.0524], ["Ga", 0.001, 0.3339, 0.0529], ["N", 0.0, 0.5, 0.0654], ["N", 0.1667, 0.8333, 0.0654], ["N", 0.0, 0.0, 0.0654], ["N", 0.1667, 0.3333, 0.0654], ["N", 0.3333, 0.6667, 0.0654], ["N", 0.3333, 0.1667, 0.0654], ["N", 0.5, 0.5, 0.0654], ["N", 0.6667, 0.8333, 0.0654], ["N", 0.5, 0.0, 0.0654], ["N", 0.6667, 0.3333, 0.0654], ["N", 0.8333, 0.6667, 0.0654], ["N", 0.8333, 0.1667, 0.0654], ["Ga", 0.0, 0.5, 0.1049], ["Ga", 0.1667, 0.8333, 0.1049], ["Ga", 0.0, 0.0, 0.1049], ["Ga", 0.1667, 0.3333, 0.1049], ["Ga", 0.3333, 0.6667, 0.1049], ["Ga", 0.3333, 0.1667, 0.1049], ["Ga", 0.5, 0.5, 0.1049], ["Ga", 0.6667, 0.8333, 0.1049], ["Ga", 0.5, 0.0, 0.1049], ["Ga", 0.6667, 0.3333, 0.1049], ["Ga", 0.8333, 0.6667, 0.1049], ["Ga", 0.8333, 0.1667, 0.1049], ["N", 0.1667, 0.6667, 0.1178], ["N", 0.3333, 1.0, 0.1178], ["N", 0.1667, 0.1667, 0.1178], ["N", 0.3333, 0.5, 0.1178], ["N", 0.5, 0.8333, 0.1178], ["N", 0.5, 0.3333, 0.1178], ["N", 0.6667, 0.6667, 0.1178], ["N", 0.8333, 1.0, 0.1178], ["N", 0.6667, 0.1667, 0.1178], ["N", 0.8333, 0.5, 0.1178], ["N", 0.0, 0.8333, 0.1178], ["N", 1.0, 0.3333, 0.1178], ["Ga", 0.1667, 0.6667, 0.1574], ["Ga", 0.3333, 1.0, 0.1574], ["Ga", 0.1667, 0.1667, 0.1574], ["Ga", 0.3333, 0.5, 0.1574], ["Ga", 0.5, 0.8333, 0.1574], ["Ga", 0.5, 0.3333, 0.1574], ["Ga", 0.6667, 0.6667, 0.1574], ["Ga", 0.8333, 1.0, 0.1574], ["Ga", 0.6667, 0.1667, 0.1574], ["Ga", 0.8333, 0.5, 0.1574], ["Ga", 0.0, 0.8333, 0.1574], ["Ga", 1.0, 0.3333, 0.1574], ["N", 0.0, 0.5, 0.1703], ["N", 0.1667, 0.8333, 0.1703], ["N", 0.0, 0.0, 0.1703], ["N", 0.1667, 0.3333, 0.1703], ["N", 0.3333, 0.6667, 0.1703], ["N", 0.3333, 0.1667, 0.1703], ["N", 0.5, 0.5, 0.1703], ["N", 0.6667, 0.8333, 0.1703], ["N", 0.5, 0.0, 0.1703], ["N", 0.6667, 0.3333, 0.1703], ["N", 0.8333, 0.6667, 0.1703], ["N", 0.8333, 0.1667, 0.1703], ["Ga", 0.0, 0.5, 0.2098], ["Ga", 0.1667, 0.8333, 0.2098], ["Ga", 0.0, 0.0, 0.2098], ["Ga", 0.1667, 0.3333, 0.2098], ["Ga", 0.3333, 0.6667, 0.2098], ["Ga", 0.3333, 0.1667, 0.2098], ["Ga", 0.5, 0.5, 0.2098], ["Ga", 0.6667, 0.8333, 0.2098], ["Ga", 0.5, 0.0, 0.2098], ["Ga", 0.6667, 0.3333, 0.2098], ["Ga", 0.8333, 0.6667, 0.2098], ["Ga", 0.8333, 0.1667, 0.2098], ["N", 0.1667, 0.6667, 0.2227], ["N", 0.3333, 1.0, 0.2227], ["N", 0.1667, 0.1667, 0.2227], ["N", 0.3333, 0.5, 0.2227], ["N", 0.5, 0.8333, 0.2227], ["N", 0.5, 0.3333, 0.2227], ["N", 0.6667, 0.6667, 0.2227], ["N", 0.8333, 1.0, 0.2227], ["N", 0.6667, 0.1667, 0.2227], ["N", 0.8333, 0.5, 0.2227], ["N", 0.0, 0.8333, 0.2227], ["N", 1.0, 0.3333, 0.2227], ["H", 0.3333, 1.0, 0.2433], ["H", 0.1667, 0.1667, 0.2433], ["H", 0.3333, 0.5, 0.2433], ["H", 0.5, 0.8333, 0.2433], ["H", 0.6667, 0.6667, 0.2433], ["H", 0.6667, 0.1667, 0.2433], ["H", 0.8333, 0.5, 0.2433], ["H", 0.0, 0.8333, 0.2433], ["H", 1.0, 0.3333, 0.2433], ["B", 0.2514, 0.2783, 0.9517], ["B", 0.33, 0.5078, 0.8292], ["O", 0.5315, 0.571, 0.7474], ["O", 0.6037, 0.1908, 0.8326], ["O", 0.9908, 0.4497, 0.9634], ["O", 0.6113, 0.7431, 0.8164], ["O", 0.5298, 0.9805, 0.6023], ["B", 0.3394, 0.7393, 0.9397], ["O", 0.1242, 0.7368, 0.6019], ["Zn", 0.7541, 0.8315, 0.631], ["Zn", 0.175, 0.8248, 0.6421], ["O", 0.927, 0.4381, 0.7621], ["B", 0.6559, 0.8444, 0.7941], ["O", 0.4088, 0.5556, 0.9097], ["O", 0.9443, 0.0074, 0.6046], ["B", 0.6084, 0.1636, 0.8588], ["B", 0.8109, 0.0935, 0.7844], ["O", 0.1777, 0.9949, 0.6777], ["O", 0.8723, 0.8818, 0.9275], ["B", 0.4786, 0.7931, 0.7151], ["B", 0.8961, 0.9357, 0.7745], ["B", 0.5506, 0.8779, 0.6129], ["O", 0.7073, 0.9917, 0.8011], ["O", 0.08, 0.6383, 0.7352], ["O", 0.6559, 0.5207, 0.9746], ["B", 0.4206, 0.2099, 0.7315], ["B", 0.4055, 0.4319, 0.9157], ["O", 0.2517, 0.3672, 0.8314], ["O", 0.0417, 0.42, 0.698], ["O", 0.6294, 0.7229, 0.9272], ["O", 0.5089, 0.0536, 0.6719], ["B", 0.5312, 0.7183, 0.8395], ["B", 0.9824, 0.2958, 0.7043], ["B", 0.3756, 0.0155, 0.76], ["O", 0.9146, 0.1651, 0.7106], ["Zn", 0.6706, 0.6119, 0.7967], ["O", 0.4678, 0.3452, 0.7361], ["O", 0.8321, 0.6911, 0.6023], ["B", 0.8353, 0.7998, 0.7067], ["O", 0.7467, 0.2795, 0.644], ["B", 0.8242, 0.4823, 0.8241], ["O", 0.4649, 0.1331, 0.7464], ["Zn", 0.9798, 0.7579, 0.8248], ["O", 0.0508, 0.4975, 0.6009], ["O", 0.6235, 0.8217, 0.5999], ["B", 0.1642, 0.639, 0.6028], ["O", 0.9416, 0.3036, 0.9244], ["B", 0.8688, 0.3554, 0.7841], ["O", 0.5249, 0.8484, 0.6394], ["O", 0.137, 0.2665, 0.9651], ["O", 0.6525, 0.6499, 0.6436], ["O", 0.4024, 0.5338, 0.6468], ["O", 0.2382, 0.9739, 0.7602], ["O", 0.7518, 0.8464, 0.9675], ["B", 0.1894, 0.5074, 0.7924], ["B", 0.1078, 0.0722, 0.8298], ["O", 0.8077, 0.0265, 0.6389], ["O", 0.5497, 0.8227, 0.8564], ["O", 0.5671, 0.4379, 0.7801], ["B", 0.0776, 0.3983, 0.6159], ["B", 0.6706, 0.1647, 0.9616], ["O", 0.6428, 0.3044, 0.6031], ["O", 0.1509, 0.3467, 0.6023], ["O", 0.8164, 0.2004, 0.9635], ["B", 0.9761, 0.3391, 0.8993], ["O", 0.9956, 0.9522, 0.8424], ["O", 0.453, 0.8311, 0.6906], ["O", 0.8601, 0.4012, 0.8093], ["O", 0.8118, 0.4748, 0.8514], ["Zn", 0.9306, 0.4365, 0.6582], ["O", 0.6529, 0.2796, 0.9628], ["O", 0.0728, 0.7653, 0.9654], ["Zn", 0.1132, 0.6446, 0.6988], ["O", 0.0099, 0.9229, 0.7695], ["O", 0.4417, 0.5816, 0.8457], ["B", 0.8906, 0.6122, 0.9061], ["B", 0.139, 0.0877, 0.6683], ["B", 0.5267, 0.5732, 0.6324], ["O", 0.9986, 0.6548, 0.9235], ["B", 0.041, 0.9027, 0.8644], ["O", 0.8468, 0.7011, 0.8972], ["O", 0.096, 0.821, 0.858], ["O", 0.8042, 0.2112, 0.781], ["O", 0.8637, 0.1767, 0.6011], ["B", 0.9142, 0.6836, 0.6714], ["O", 0.5606, 0.7359, 0.7143], ["O", 0.7702, 0.8237, 0.7827], ["O", 0.5156, 0.4143, 0.913], ["O", 0.0428, 0.1085, 0.6812], ["O", 0.3368, 0.6693, 0.9627], ["Zn", 0.6493, 0.0741, 0.6466], ["O", 0.8315, 0.4993, 0.6265], ["B", 0.9408, 0.0607, 0.7002], ["B", 0.8617, 0.6346, 0.6232], ["O", 0.3178, 0.9328, 0.702], ["O", 0.9075, 0.7834, 0.6868], ["O", 0.9187, 0.5733, 0.681], ["Zn", 0.3007, 0.3657, 0.6254], ["O", 0.0632, 0.1538, 0.8168], ["O", 0.822, 0.5968, 0.8126], ["O", 0.2772, 0.3307, 0.9264], ["B", 0.7326, 0.3545, 0.6238], ["O", 0.5443, 0.8041, 0.7751], ["B", 0.5259, 0.4477, 0.7556], ["O", 0.8204, 0.4743, 0.8991], ["Zn", 0.3654, 0.6864, 0.6545], ["O", 0.4461, 0.7759, 0.9217], ["B", 0.1049, 0.7302, 0.9411], ["O", 0.5572, 0.0302, 0.8696], ["O", 0.2294, 0.9824, 0.6213], ["O", 0.6698, 0.2674, 0.878], ["O", 0.0008, 0.3595, 0.8752], ["O", 0.2965, 0.663, 0.6021], ["O", 0.0181, 0.9372, 0.8897], ["O", 0.4092, 0.8945, 0.833], ["O", 0.0555, 0.3871, 0.6419], ["O", 0.3146, 0.2104, 0.6043], ["O", 0.1991, 0.6961, 0.6631], ["O", 0.1287, 0.8436, 0.7995], ["B", 0.1414, 0.2942, 0.8143], ["Zn", 0.5577, 0.0484, 0.8082], ["B", 0.0569, 0.5547, 0.756], ["B", 0.5005, 0.9144, 0.8537], ["O", 0.3481, 0.2495, 0.9646], ["B", 0.2489, 0.1084, 0.6235], ["Zn", 0.581, 0.3851, 0.9441], ["O", 0.3254, 0.1514, 0.7107], ["O", 0.7427, 0.6932, 0.7226], ["O", 0.237, 0.0946, 0.8299], ["B", 0.8764, 0.0762, 0.6146], ["B", 0.7659, 0.404, 0.8752], ["Zn", 0.266, 0.9405, 0.8329], ["B", 0.1233, 0.9089, 0.7771], ["B", 0.7454, 0.8161, 0.9408], ["O", 0.2996, 0.5785, 0.8099], ["O", 0.2016, 0.1616, 0.6452], ["B", 0.9256, 0.3286, 0.9507], ["O", 0.1668, 0.5822, 0.7737], ["O", 0.44, 0.9524, 0.7754], ["O", 0.5714, 0.032, 0.9647], ["B", 0.9112, 0.8398, 0.905], ["O", 0.4254, 0.8235, 0.7373], ["O", 0.8997, 0.0618, 0.7709], ["O", 0.109, 0.3633, 0.7947], ["B", 0.4311, 0.9456, 0.6872], ["B", 0.2772, 0.0283, 0.6974], ["O", 0.9407, 0.7264, 0.6443], ["B", 0.4969, 0.6856, 0.9193], ["O", 0.2382, 0.771, 0.9333], ["B", 0.6098, 0.6655, 0.7288], ["B", 0.4704, 0.8538, 0.7632], ["O", 0.4965, 0.5062, 0.6067], ["O", 0.8597, 0.9345, 0.7113]]}, "structure_after_r2scan": {"lattice_angstrom": [[9.567, 5.524, 0.0], [-9.567, 5.524, 0.0], [0.0, 0.0, 49.514]], "sites_fractional": [["Ga", 0.9992, 0.4973, 0.563], ["Ga", 0.1645, 0.8307, 0.5674], ["Ga", 0.9934, 0.0028, 0.5683], ["Ga", 0.163, 0.3341, 0.5658], ["Ga", 0.3344, 0.6667, 0.5648], ["Ga", 0.3306, 0.1714, 0.5685], ["Ga", 0.5035, 0.5033, 0.5691], ["Ga", 0.6626, 0.8341, 0.5647], ["Ga", 0.5005, 0.999, 0.5666], ["Ga", 0.6646, 0.3314, 0.5676], ["Ga", 0.8338, 0.6685, 0.5661], ["Ga", 0.8313, 0.1642, 0.5658], ["N", 0.1658, 0.6664, 0.5519], ["N", 0.3314, 0.0023, 0.556], ["N", 0.1629, 0.1667, 0.5543], ["N", 0.335, 0.4989, 0.5543], ["N", 0.4955, 0.8319, 0.5519], ["N", 0.4992, 0.3351, 0.555], ["N", 0.6659, 0.667, 0.5539], ["N", 0.8296, 0.9981, 0.5524], ["N", 0.6656, 0.1667, 0.5536], ["N", 0.832, 0.4993, 0.5541], ["N", 0.002, 0.8388, 0.5548], ["N", 0.9974, 0.3313, 0.5523], ["Ga", 0.1672, 0.6674, 0.5133], ["Ga", 0.3331, 0.0006, 0.5153], ["Ga", 0.1659, 0.1661, 0.5148], ["Ga", 0.3342, 0.4998, 0.5146], ["Ga", 0.4995, 0.8334, 0.5134], ["Ga", 0.4997, 0.3338, 0.5152], ["Ga", 0.6658, 0.6662, 0.5145], ["Ga", 0.8334, 0.9999, 0.5139], ["Ga", 0.6667, 0.1667, 0.5144], ["Ga", 0.8324, 0.4996, 0.5142], ["Ga", 0.0008, 0.835, 0.515], ["Ga", 0.9997, 0.3324, 0.5134], ["N", 0.0, 0.5, 0.5013], ["N", 0.1667, 0.8333, 0.5013], ["N", 0.0, 0.0, 0.5013], ["N", 0.1667, 0.3333, 0.5013], ["N", 0.3333, 0.6667, 0.5013], ["N", 0.3333, 0.1667, 0.5013], ["N", 0.5, 0.5, 0.5013], ["N", 0.6667, 0.8333, 0.5013], ["N", 0.5, 0.0, 0.5013], ["N", 0.6667, 0.3333, 0.5013], ["N", 0.8333, 0.6667, 0.5013], ["N", 0.8333, 0.1667, 0.5013], ["Ga", 0.0, 0.5, 0.4618], ["Ga", 0.1667, 0.8333, 0.4618], ["Ga", 0.0, 0.0, 0.4618], ["Ga", 0.1667, 0.3333, 0.4618], ["Ga", 0.3333, 0.6667, 0.4618], ["Ga", 0.3333, 0.1667, 0.4618], ["Ga", 0.5, 0.5, 0.4618], ["Ga", 0.6667, 0.8333, 0.4618], ["Ga", 0.5, 0.0, 0.4618], ["Ga", 0.6667, 0.3333, 0.4618], ["Ga", 0.8333, 0.6667, 0.4618], ["Ga", 0.8333, 0.1667, 0.4618], ["N", 0.1667, 0.6667, 0.4488], ["N", 0.3333, 1.0, 0.4488], ["N", 0.1667, 0.1667, 0.4488], ["N", 0.3333, 0.5, 0.4488], ["N", 0.5, 0.8333, 0.4488], ["N", 0.5, 0.3333, 0.4488], ["N", 0.6667, 0.6667, 0.4488], ["N", 0.8333, 1.0, 0.4488], ["N", 0.6667, 0.1667, 0.4488], ["N", 0.8333, 0.5, 0.4488], ["N", 0.0, 0.8333, 0.4488], ["N", 1.0, 0.3333, 0.4488], ["Ga", 0.1667, 0.6667, 0.4093], ["Ga", 0.3333, 1.0, 0.4093], ["Ga", 0.1667, 0.1667, 0.4093], ["Ga", 0.3333, 0.5, 0.4093], ["Ga", 0.5, 0.8333, 0.4093], ["Ga", 0.5, 0.3333, 0.4093], ["Ga", 0.6667, 0.6667, 0.4093], ["Ga", 0.8333, 1.0, 0.4093], ["Ga", 0.6667, 0.1667, 0.4093], ["Ga", 0.8333, 0.5, 0.4093], ["Ga", 0.0, 0.8333, 0.4093], ["Ga", 1.0, 0.3333, 0.4093], ["N", 0.0, 0.5, 0.3964], ["N", 0.1667, 0.8333, 0.3964], ["N", 0.0, 0.0, 0.3964], ["N", 0.1667, 0.3333, 0.3964], ["N", 0.3333, 0.6667, 0.3964], ["N", 0.3333, 0.1667, 0.3964], ["N", 0.5, 0.5, 0.3964], ["N", 0.6667, 0.8333, 0.3964], ["N", 0.5, 0.0, 0.3964], ["N", 0.6667, 0.3333, 0.3964], ["N", 0.8333, 0.6667, 0.3964], ["N", 0.8333, 0.1667, 0.3964], ["Ga", 0.0, 0.5, 0.3568], ["Ga", 0.1667, 0.8333, 0.3568], ["Ga", 0.0, 0.0, 0.3568], ["Ga", 0.1667, 0.3333, 0.3568], ["Ga", 0.3333, 0.6667, 0.3568], ["Ga", 0.3333, 0.1667, 0.3568], ["Ga", 0.5, 0.5, 0.3568], ["Ga", 0.6667, 0.8333, 0.3568], ["Ga", 0.5, 0.0, 0.3568], ["Ga", 0.6667, 0.3333, 0.3568], ["Ga", 0.8333, 0.6667, 0.3568], ["Ga", 0.8333, 0.1667, 0.3568], ["N", 0.1667, 0.6667, 0.3439], ["N", 0.3333, 1.0, 0.3439], ["N", 0.1667, 0.1667, 0.3439], ["N", 0.3333, 0.5, 0.3439], ["N", 0.5, 0.8333, 0.3439], ["N", 0.5, 0.3333, 0.3439], ["N", 0.6667, 0.6667, 0.3439], ["N", 0.8333, 1.0, 0.3439], ["N", 0.6667, 0.1667, 0.3439], ["N", 0.8333, 0.5, 0.3439], ["N", 0.0, 0.8333, 0.3439], ["N", 1.0, 0.3333, 0.3439], ["H", 0.3333, 1.0, 0.3233], ["H", 0.1667, 0.1667, 0.3233], ["H", 0.3333, 0.5, 0.3233], ["H", 0.5, 0.8333, 0.3233], ["H", 0.6667, 0.6667, 0.3233], ["H", 0.6667, 0.1667, 0.3233], ["H", 0.8333, 0.5, 0.3233], ["H", 0.0, 0.8333, 0.3233], ["H", 1.0, 0.3333, 0.3233], ["Ga", 0.0022, 0.4978, 0.9994], ["Ga", 0.159, 0.8288, 0.9976], ["Ga", 0.9913, 0.9931, 0.004], ["Ga", 0.1667, 0.3274, 0.0004], ["Ga", 0.3391, 0.6648, 0.999], ["Ga", 0.3338, 0.1746, 0.9988], ["Ga", 0.5138, 0.5011, 0.0004], ["Ga", 0.6682, 0.8346, 0.9996], ["Ga", 0.5037, 0.0021, 0.9996], ["Ga", 0.6666, 0.3396, 0.0], ["Ga", 0.8099, 0.6533, 0.9983], ["Ga", 0.8351, 0.173, 0.0031], ["N", 0.1699, 0.6663, 0.0113], ["N", 0.3309, 0.0006, 0.0096], ["N", 0.1625, 0.1576, 0.0136], ["N", 0.3378, 0.4952, 0.0117], ["N", 0.5024, 0.836, 0.0126], ["N", 0.499, 0.329, 0.0144], ["N", 0.6635, 0.673, 0.0155], ["N", 0.832, 0.0054, 0.0136], ["N", 0.6678, 0.1715, 0.0144], ["N", 0.8379, 0.5017, 0.0122], ["N", 0.9883, 0.8241, 0.0118], ["N", 0.0052, 0.3345, 0.0138], ["Ga", 0.1674, 0.6665, 0.0514], ["Ga", 0.3331, 0.0005, 0.051], ["Ga", 0.1672, 0.1662, 0.0529], ["Ga", 0.3349, 0.4998, 0.0516], ["Ga", 0.5008, 0.8337, 0.052], ["Ga", 0.5002, 0.3328, 0.0529], ["Ga", 0.6665, 0.6674, 0.0533], ["Ga", 0.8321, 0.0003, 0.0532], ["Ga", 0.6661, 0.1676, 0.0529], ["Ga", 0.8339, 0.5003, 0.0519], ["Ga", 0.9979, 0.8305, 0.052], ["Ga", 0.0012, 0.3341, 0.0528], ["N", 0.0, 0.5, 0.0654], ["N", 0.1667, 0.8333, 0.0654], ["N", 0.0, 0.0, 0.0654], ["N", 0.1667, 0.3333, 0.0654], ["N", 0.3333, 0.6667, 0.0654], ["N", 0.3333, 0.1667, 0.0654], ["N", 0.5, 0.5, 0.0654], ["N", 0.6667, 0.8333, 0.0654], ["N", 0.5, 0.0, 0.0654], ["N", 0.6667, 0.3333, 0.0654], ["N", 0.8333, 0.6667, 0.0654], ["N", 0.8333, 0.1667, 0.0654], ["Ga", 0.0, 0.5, 0.1049], ["Ga", 0.1667, 0.8333, 0.1049], ["Ga", 0.0, 0.0, 0.1049], ["Ga", 0.1667, 0.3333, 0.1049], ["Ga", 0.3333, 0.6667, 0.1049], ["Ga", 0.3333, 0.1667, 0.1049], ["Ga", 0.5, 0.5, 0.1049], ["Ga", 0.6667, 0.8333, 0.1049], ["Ga", 0.5, 0.0, 0.1049], ["Ga", 0.6667, 0.3333, 0.1049], ["Ga", 0.8333, 0.6667, 0.1049], ["Ga", 0.8333, 0.1667, 0.1049], ["N", 0.1667, 0.6667, 0.1178], ["N", 0.3333, 1.0, 0.1178], ["N", 0.1667, 0.1667, 0.1178], ["N", 0.3333, 0.5, 0.1178], ["N", 0.5, 0.8333, 0.1178], ["N", 0.5, 0.3333, 0.1178], ["N", 0.6667, 0.6667, 0.1178], ["N", 0.8333, 1.0, 0.1178], ["N", 0.6667, 0.1667, 0.1178], ["N", 0.8333, 0.5, 0.1178], ["N", 0.0, 0.8333, 0.1178], ["N", 1.0, 0.3333, 0.1178], ["Ga", 0.1667, 0.6667, 0.1574], ["Ga", 0.3333, 1.0, 0.1574], ["Ga", 0.1667, 0.1667, 0.1574], ["Ga", 0.3333, 0.5, 0.1574], ["Ga", 0.5, 0.8333, 0.1574], ["Ga", 0.5, 0.3333, 0.1574], ["Ga", 0.6667, 0.6667, 0.1574], ["Ga", 0.8333, 1.0, 0.1574], ["Ga", 0.6667, 0.1667, 0.1574], ["Ga", 0.8333, 0.5, 0.1574], ["Ga", 0.0, 0.8333, 0.1574], ["Ga", 1.0, 0.3333, 0.1574], ["N", 0.0, 0.5, 0.1703], ["N", 0.1667, 0.8333, 0.1703], ["N", 0.0, 0.0, 0.1703], ["N", 0.1667, 0.3333, 0.1703], ["N", 0.3333, 0.6667, 0.1703], ["N", 0.3333, 0.1667, 0.1703], ["N", 0.5, 0.5, 0.1703], ["N", 0.6667, 0.8333, 0.1703], ["N", 0.5, 0.0, 0.1703], ["N", 0.6667, 0.3333, 0.1703], ["N", 0.8333, 0.6667, 0.1703], ["N", 0.8333, 0.1667, 0.1703], ["Ga", 0.0, 0.5, 0.2098], ["Ga", 0.1667, 0.8333, 0.2098], ["Ga", 0.0, 0.0, 0.2098], ["Ga", 0.1667, 0.3333, 0.2098], ["Ga", 0.3333, 0.6667, 0.2098], ["Ga", 0.3333, 0.1667, 0.2098], ["Ga", 0.5, 0.5, 0.2098], ["Ga", 0.6667, 0.8333, 0.2098], ["Ga", 0.5, 0.0, 0.2098], ["Ga", 0.6667, 0.3333, 0.2098], ["Ga", 0.8333, 0.6667, 0.2098], ["Ga", 0.8333, 0.1667, 0.2098], ["N", 0.1667, 0.6667, 0.2227], ["N", 0.3333, 1.0, 0.2227], ["N", 0.1667, 0.1667, 0.2227], ["N", 0.3333, 0.5, 0.2227], ["N", 0.5, 0.8333, 0.2227], ["N", 0.5, 0.3333, 0.2227], ["N", 0.6667, 0.6667, 0.2227], ["N", 0.8333, 1.0, 0.2227], ["N", 0.6667, 0.1667, 0.2227], ["N", 0.8333, 0.5, 0.2227], ["N", 0.0, 0.8333, 0.2227], ["N", 1.0, 0.3333, 0.2227], ["H", 0.3333, 1.0, 0.2433], ["H", 0.1667, 0.1667, 0.2433], ["H", 0.3333, 0.5, 0.2433], ["H", 0.5, 0.8333, 0.2433], ["H", 0.6667, 0.6667, 0.2433], ["H", 0.6667, 0.1667, 0.2433], ["H", 0.8333, 0.5, 0.2433], ["H", 0.0, 0.8333, 0.2433], ["H", 1.0, 0.3333, 0.2433], ["B", 0.2674, 0.2989, 0.9517], ["B", 0.4073, 0.546, 0.8346], ["O", 0.5851, 0.5888, 0.748], ["O", 0.6873, 0.2309, 0.8352], ["O", 0.9971, 0.4565, 0.963], ["O", 0.6868, 0.7776, 0.8189], ["O", 0.5079, 0.9717, 0.6025], ["B", 0.387, 0.7555, 0.9453], ["O", 0.1369, 0.7471, 0.6021], ["Zn", 0.7361, 0.8395, 0.6374], ["Zn", 0.184, 0.8288, 0.6414], ["O", 0.0186, 0.4481, 0.7617], ["B", 0.745, 0.8842, 0.7974], ["O", 0.4437, 0.5785, 0.9075], ["O", 0.9624, 0.0202, 0.6044], ["B", 0.6887, 0.2046, 0.8616], ["B", 0.8896, 0.1325, 0.7899], ["O", 0.2236, 0.0269, 0.6818], ["O", 0.9039, 0.9095, 0.9303], ["B", 0.5324, 0.803, 0.7172], ["B", 0.986, 0.9855, 0.7797], ["B", 0.5556, 0.8924, 0.6136], ["O", 0.7865, 0.0265, 0.8058], ["O", 0.1774, 0.6411, 0.7337], ["O", 0.6543, 0.5188, 0.9747], ["B", 0.4878, 0.2287, 0.7338], ["B", 0.4298, 0.4516, 0.915], ["O", 0.3223, 0.4077, 0.8392], ["O", 0.9925, 0.4024, 0.6983], ["O", 0.6618, 0.7572, 0.925], ["O", 0.5816, 0.0593, 0.685], ["B", 0.6091, 0.7584, 0.8421], ["B", 0.9804, 0.2976, 0.7094], ["B", 0.4593, 0.045, 0.7635], ["O", 0.9622, 0.1829, 0.7198], ["Zn", 0.7219, 0.6311, 0.8022], ["O", 0.5283, 0.3615, 0.7398], ["O", 0.8379, 0.684, 0.6021], ["B", 0.8971, 0.8319, 0.7114], ["O", 0.747, 0.28, 0.6461], ["B", 0.9025, 0.5235, 0.8255], ["O", 0.5399, 0.1537, 0.7471], ["Zn", 0.037, 0.8019, 0.8288], ["O", 0.0504, 0.5041, 0.6015], ["O", 0.6332, 0.8403, 0.601], ["B", 0.1692, 0.6438, 0.6032], ["O", 0.9654, 0.3043, 0.9255], ["B", 0.9518, 0.3901, 0.7854], ["O", 0.5473, 0.872, 0.6412], ["O", 0.1502, 0.2817, 0.9648], ["O", 0.6575, 0.6516, 0.6424], ["O", 0.4086, 0.5429, 0.6465], ["O", 0.324, 0.0071, 0.7668], ["O", 0.7669, 0.8429, 0.9689], ["B", 0.2666, 0.5411, 0.7974], ["B", 0.1683, 0.1085, 0.8385], ["O", 0.8339, 0.0365, 0.6414], ["O", 0.6223, 0.8647, 0.8576], ["O", 0.6186, 0.4652, 0.7836], ["B", 0.0766, 0.4056, 0.617], ["B", 0.6793, 0.1671, 0.9616], ["O", 0.6545, 0.3101, 0.6038], ["O", 0.1467, 0.35, 0.6031], ["O", 0.8259, 0.2072, 0.9635], ["B", 0.0333, 0.3506, 0.9028], ["O", 0.0532, 0.984, 0.8496], ["O", 0.4671, 0.8123, 0.6944], ["O", 0.9448, 0.4652, 0.8063], ["O", 0.9072, 0.5031, 0.8523], ["Zn", 0.9283, 0.4418, 0.6613], ["O", 0.6546, 0.2774, 0.9629], ["O", 0.0907, 0.7958, 0.9629], ["Zn", 0.1416, 0.6561, 0.6981], ["O", 0.1046, 0.9821, 0.7739], ["O", 0.5246, 0.6218, 0.8495], ["B", 0.9834, 0.6487, 0.9094], ["B", 0.1818, 0.1168, 0.6728], ["B", 0.5298, 0.5754, 0.6316], ["O", 0.1126, 0.6991, 0.921], ["B", 0.097, 0.9282, 0.871], ["O", 0.9142, 0.7223, 0.9095], ["O", 0.15, 0.8471, 0.8633], ["O", 0.8734, 0.2454, 0.7874], ["O", 0.8557, 0.1677, 0.6022], ["B", 0.9369, 0.7087, 0.6722], ["O", 0.6244, 0.7574, 0.7149], ["O", 0.8656, 0.8705, 0.7885], ["O", 0.5309, 0.4203, 0.9125], ["O", 0.0968, 0.1479, 0.6878], ["O", 0.3956, 0.6694, 0.9642], ["Zn", 0.6849, 0.0848, 0.6525], ["O", 0.8235, 0.5012, 0.6315], ["B", 0.0063, 0.0934, 0.7087], ["B", 0.8609, 0.6367, 0.625], ["O", 0.3497, 0.9379, 0.7028], ["O", 0.9362, 0.8157, 0.6865], ["O", 0.9491, 0.6052, 0.6833], ["Zn", 0.298, 0.3718, 0.626], ["O", 0.1257, 0.1942, 0.8265], ["O", 0.8796, 0.6329, 0.8185], ["O", 0.3002, 0.363, 0.9274], ["B", 0.7342, 0.3566, 0.626], ["O", 0.6442, 0.8462, 0.7756], ["B", 0.5818, 0.4695, 0.7583], ["O", 0.9164, 0.5163, 0.8999], ["Zn", 0.385, 0.701, 0.6558], ["O", 0.4634, 0.7881, 0.9224], ["B", 0.1662, 0.7689, 0.9445], ["O", 0.6312, 0.0709, 0.8727], ["O", 0.2424, 0.9943, 0.6238], ["O", 0.7527, 0.3094, 0.8806], ["O", 0.0846, 0.3802, 0.8803], ["O", 0.2986, 0.6605, 0.6023], ["O", 0.072, 0.9566, 0.8966], ["O", 0.4756, 0.9364, 0.8369], ["O", 0.056, 0.397, 0.6429], ["O", 0.313, 0.2148, 0.6045], ["O", 0.2179, 0.7082, 0.6624], ["O", 0.1964, 0.884, 0.8057], ["B", 0.2078, 0.3337, 0.8231], ["Zn", 0.6358, 0.0842, 0.8116], ["B", 0.1469, 0.5685, 0.7564], ["B", 0.5708, 0.9552, 0.8566], ["O", 0.3588, 0.2613, 0.9645], ["B", 0.26, 0.1194, 0.6252], ["Zn", 0.5749, 0.378, 0.9449], ["O", 0.3918, 0.1712, 0.7132], ["O", 0.8088, 0.7234, 0.7276], ["O", 0.2967, 0.1289, 0.8388], ["B", 0.8889, 0.0788, 0.6153], ["B", 0.8571, 0.4426, 0.8767], ["Zn", 0.3278, 0.9752, 0.8396], ["B", 0.2061, 0.9536, 0.783], ["B", 0.7718, 0.8346, 0.9414], ["O", 0.3808, 0.6136, 0.8139], ["O", 0.226, 0.1795, 0.6479], ["B", 0.9387, 0.3333, 0.9508], ["O", 0.2496, 0.6095, 0.7765], ["O", 0.5308, 0.9871, 0.7781], ["O", 0.585, 0.033, 0.9654], ["B", 0.9643, 0.863, 0.9124], ["O", 0.5084, 0.8586, 0.7399], ["O", 0.985, 0.1099, 0.7768], ["O", 0.1766, 0.4006, 0.8027], ["B", 0.4716, 0.9449, 0.6935], ["B", 0.3265, 0.0473, 0.6999], ["O", 0.9468, 0.7359, 0.6445], ["B", 0.5254, 0.7065, 0.9181], ["O", 0.3023, 0.8115, 0.9517], ["B", 0.6719, 0.6888, 0.7311], ["B", 0.5638, 0.8923, 0.7651], ["O", 0.4963, 0.5071, 0.6064], ["O", 0.9457, 0.9667, 0.7205]]}, "definitions": "The barrier for holes is the channel's valence edge less the insulator's, and that for electrons is the insulator's conduction edge less the channel's. By our own rule, the glass's valence edge passes over one filled level for every 20 anions, which in oxides usually puts it 0.2 to 0.7 eV under the highest, and with nitrogen can put it further. Its conduction edge passes over up to as many empty levels that are spread over fewer than ten atoms.", "run_times": ["r²SCAN and HSE06 on the channel's crystal (4 atoms): 11 s on 16 vCPUs (Intel Xeon).", "melt, quench and vibrations of the glass with PET-MAD, 6 runs (132 atoms): 1,327 to 2,971 s each on 4 vCPUs (AMD EPYC, Intel Xeon).", "r²SCAN relaxation of the glass in the DFT code, 6 runs (132 atoms): 280 to 885 s each on 16 vCPUs (Intel Xeon).", "levels of the glass in the DFT code, once with HSE06 and twice with dielectric-dependent PBE0, 6 runs (132 atoms): 388 to 626 s each on 16 vCPUs (Intel Xeon).", "melt and quench of the insulator on the channel with PET-MAD, 10 runs (321 atoms): 849 to 1,729 s each on 16 vCPUs (AMD EPYC, Intel Xeon).", "r²SCAN relaxation of the stack in the DFT code, 10 runs (411 atoms): 554 to 1,565 s each on 16 vCPUs (Intel Xeon)."]}